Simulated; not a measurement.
{"material": "amorphous Al₇₅Hf₂₅ oxide", "nominal_atomic_percent": {"Al": 28.57, "Hf": 9.52, "O": 61.9}, "how_its_cells_were_made": "The learned potential PET-MAD-S 1.6 cooled 6 melts of about 98 atoms (starting temperature 3600 to 4300 K) at 80 to 95 K/ps, with its pressure corrected to DFT's, to 45% of their starting temperature, and then to 300 K in a few ps. VASP, in r²SCAN+rVV10 without spin, then relaxed each glass's atoms and volume at 0 K. Springs kept the hot anions from pairing. So fast a quench leaves more disorder than a real glass has, and the composition may really crystallise or unmix.", "cell": "Number 6 of 6. One cell's values scatter about the glass's.", "atoms_in_the_cell": {"Al": 28, "Hf": 9, "O": 60}, "structure": {"method": "A learned potential's quench, last relaxed in r²SCAN+rVV10 by our DFT code.", "cubic_cell_side_angstrom": 10.368, "positions_angstrom": {"Al": [[5.61, 6.03, 1.89], [4.1, 8.34, 3.67], [2.14, 5.57, 9.98], [5.3, 2.9, 5.82], [2.98, 0.3, 2.38], [0.16, 2.82, 6.76], [7.17, 4.79, 5.24], [4.56, 3.89, 8.98], [3.04, 8.13, 1.18], [0.0, 8.55, 8.59], [1.12, 0.22, 10.29], [6.4, 1.32, 9.86], [6.16, 0.03, 1.88], [8.71, 9.53, 0.77], [0.21, 5.43, 5.54], [10.19, 5.44, 8.63], [3.47, 9.74, 8.87], [5.54, 0.27, 7.4], [3.59, 3.48, 1.27], [9.47, 4.21, 3.23], [5.01, 6.91, 9.4], [7.84, 6.73, 9.79], [1.36, 8.22, 4.07], [8.39, 0.43, 7.11], [9.64, 8.59, 5.78], [1.03, 5.82, 2.28], [2.81, 3.85, 6.48], [1.87, 2.4, 9.22]], "Hf": [[1.94, 2.95, 3.59], [6.82, 9.96, 4.63], [2.45, 7.2, 6.95], [9.65, 3.31, 0.68], [7.85, 3.24, 8.33], [5.82, 7.74, 6.73], [10.06, 0.8, 3.83], [8.35, 7.46, 2.89], [6.31, 2.92, 2.55]], "O": [[4.32, 7.2, 2.27], [2.15, 0.66, 8.9], [5.37, 8.54, 4.85], [0.21, 7.23, 3.15], [6.79, 1.1, 3.27], [3.38, 3.09, 5.01], [2.49, 8.79, 2.85], [4.29, 9.28, 7.32], [3.33, 3.04, 9.94], [8.56, 4.87, 9.43], [8.47, 7.75, 0.85], [5.98, 3.73, 4.37], [1.73, 8.64, 8.19], [7.09, 1.18, 8.12], [8.57, 0.61, 5.3], [9.48, 9.4, 7.32], [6.98, 6.1, 2.99], [5.03, 4.34, 1.77], [1.5, 6.13, 8.46], [0.41, 9.5, 4.8], [7.14, 10.2, 0.34], [6.91, 9.56, 6.74], [8.08, 3.56, 2.24], [8.27, 8.31, 4.76], [0.76, 4.31, 9.83], [7.04, 9.02, 2.71], [4.59, 9.93, 2.66], [9.44, 7.07, 8.84], [1.68, 0.9, 3.44], [2.0, 5.31, 6.1], [9.37, 1.91, 7.61], [4.27, 6.72, 7.62], [5.67, 1.65, 1.1], [6.58, 6.21, 5.93], [0.81, 4.81, 3.9], [4.37, 3.7, 7.25], [1.86, 6.76, 0.92], [6.09, 3.22, 9.31], [9.48, 10.18, 2.23], [6.97, 3.57, 6.57], [0.28, 7.16, 5.99], [2.22, 4.38, 1.92], [4.89, 0.56, 9.06], [1.73, 2.94, 7.55], [0.73, 1.91, 0.17], [6.23, 6.32, 0.28], [3.92, 5.41, 9.73], [10.28, 2.66, 2.66], [3.96, 8.26, 9.98], [5.48, 1.16, 5.85], [9.84, 5.17, 1.74], [8.86, 4.96, 4.71], [3.39, 2.1, 2.3], [10.08, 9.61, 9.98], [9.94, 4.52, 7.06], [2.83, 7.74, 4.98], [2.45, 9.93, 0.81], [0.46, 2.46, 5.11], [6.62, 7.41, 8.6], [8.27, 2.26, 10.16]]}}, "density": {"method": "The volume that VASP's r²SCAN+rVV10 gave after the learned potential's quench.", "known_error": "It was 4% from the measured density (root mean square) in 45 oxide glasses and dense films.", "g_per_cm3": 4.95}, "thermal_conductivity": {"method": "Calculated by the harmonic theory of Allen and Feldman, in r²SCAN+rVV10 without spin, by our plane-wave PAW DFT code. That relaxed the cell's atoms again at its volume, to 0.003 eV/Å, and found its force constants by perturbation theory, at 500 eV and Γ. They were interpolated to 4×4×4 wavevectors, with the long-ranged forces of the Born charges. A mode's diffusivity sums its couplings to the others by the heat flux, and we gave that sum's delta function a Gaussian's standard deviation of 1.5 meV, which is four spacings of the lower half of the modes. The modes have Bose–Einstein statistics, and the structure is frozen at every temperature. Anharmonicity, the long free paths of sound waves, any electrons' heat and a film's interfaces are left out.", "known_error": "It usually reads low, and it failed its check on films. For about 55 bulk oxide glasses at room temperature, it gave a median 0.8 of the measured value, and 0.65 to 1.1 for eight in ten. About a quarter of those were measured as diffusivities, which we multiplied by our own heat capacities. For 19 oxide and nitride films the median was 0.8 too, but that range was 0.5 to 1.6, and it predicted the changes between one laboratory's films no better than assuming none. In–Zn and In–Ga–Zn oxides read 0.45 to 0.75, and no oxide of Hf or Zr could be checked. Other temperatures are nearly unchecked, and the cold values can be much lower still, as Si₃N₄'s was at 100 K.", "at_300_k_w_per_m_k": 1.06, "along_x_y_and_z_at_300_k_w_per_m_k": [1.17, 0.969, 1.04], "by_temperature_w_per_m_k": {"100 K": 0.411, "150 K": 0.641, "200 K": 0.822, "250 K": 0.958, "300 K": 1.06, "400 K": 1.19, "500 K": 1.27, "600 K": 1.31}}, "dielectric_response": {"method": "Perturbation theory in r²SCAN+rVV10 by our DFT code, on a shifted 2×2×2 mesh, with the ions' part from the harmonic modes at Γ. One soft mode can dominate that part in a cell.", "known_error": "These weren't themselves checked against measurements. In 356 oxide cells both constants were a median 2% above those of a method in VASP, whose static constant erred by about 25% against measured oxides. That one was 1.6 to 1.8 times too high for five of nine films with much La or Zr, and only 0.4 to 0.6 of the four highest measured constants, those of Nb₂O₅, SrTa₂O₆, LaLuO₃ and a bismuth borate.", "electronic_dielectric_constant": 3.16, "static_dielectric_constant": 10.7, "mean_born_charges_e": {"Al": 2.85, "Hf": 4.51, "O": -2.01}}, "run_times": ["r²SCAN+rVV10 relaxation, perturbation theory with a field and Allen–Feldman sums in our DFT code (97 atoms): 430 s on 16 vCPUs (AMD EPYC)."]}